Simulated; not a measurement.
{"formula": "C13H9BrN2O2", "space_group": "P2_1", "property": "effective masses", "method": {"name": "r²SCAN+rVV10 without spin–orbit coupling or phonons, as the bare bands' conductivity masses, averaged over each edge's carriers at 300 K", "program": "The DFT code and BoltzTraP2 26.3.1"}, "notes": ["A carrier's mass is the harmonic mean over directions.", "The distance to the next band is the least at one k-point, among the states within 0.1 eV of the edge.", "A density-of-states mass gives the effective density of states at 300 K, and can lie under the conductivity mass where a band isn't parabolic.", "Values are capped at 50 mₑ. A heavier mass is only rough, and the interpolation's noise can make it far too light.", "Coordinates of k are in the reciprocal axes of the conventional cell.", "The remaining notes are on the crystal's structure and ground state.", "In a crystal of molecules, the gap in r²SCAN+rVV10 was typically 35 to 45% narrower than by G₀W₀ in our tests."], "caution": "Some of these results are doubtful; see the notes after them.", "structure": {"cell": {"a": 3.747, "b": 5.714, "c": 25.452, "beta": 94.29}, "sites": [["C", "2a", 0.0379, 0, 0.1295], ["C", "2a", 0.0941, 0.9268, 0.1818], ["C", "2a", 0.1366, 0.8587, 0.0887], ["C", "2a", 0.0843, 0.6004, 0.6441], ["C", "2a", 0.0972, 0.6713, 0.6963], ["C", "2a", 0.2505, 0.7085, 0.1931], ["C", "2a", 0.2237, 0.6614, 0.5521], ["C", "2a", 0.2208, 0.7439, 0.6057], ["C", "2a", 0.2925, 0.6435, 0.101], ["C", "2a", 0.2377, 0.8937, 0.71], ["C", "2a", 0.3515, 0.5661, 0.1529], ["C", "2a", 0.3664, 0.9654, 0.6204], ["C", "2a", 0.3697, 0.0384, 0.673], ["H", "2a", -0.0279, 0.4309, 0.6327], ["H", "2a", 0.091, 0.9153, 0.0482], ["H", "2a", 0.0862, 0.6683, 0.8791], ["H", "2a", 0.1034, 0.4881, 0.5436], ["H", "2a", 0.2881, 0.6528, 0.2336], ["H", "2a", 0.2382, 0.9477, 0.7507], ["H", "2a", 0.4743, 0.3975, 0.1617], ["H", "2a", 0.4848, 0.0364, 0.5508], ["H", "2a", 0.5179, 0.7084, 0.3163], ["O", "2a", 0.3556, 0.7732, 0.5168], ["O", "2a", 0.4989, 0.6102, 0.4139], ["N", "2a", -0.0282, 0.5144, 0.7331], ["N", "2a", 0.0205, 0.5823, 0.7803], ["Br", "2a", 0.427, 0.4481, 0.0455]], "relaxed_in": "r²SCAN+rVV10", "starting_structure": "a measured one from the Crystallography Open Database"}, "values": {"electron_mass_mₑ": 8.4, "electron_masses_by_direction_mₑ": {"along b": 5.1, "at 6° from a": 8.5, "at 6° from the normal to the ab plane": 23}, "electron_density_of_states_mass_mₑ": 5.4, "effective_density_of_conduction_states_at_300_K_per_cm3": 3.2e+20, "conduction_bottom_at": "zone-boundary point k = (0.5, 0, −0.5)", "distance_to_the_next_conduction_band_eV": 0.0, "hole_mass_mₑ": 8.4, "hole_masses_by_direction_mₑ": {"along b": 4.4, "along a": 7.9, "normal to the ab plane": "over 50"}, "hole_density_of_states_mass_mₑ": 12, "effective_density_of_valence_states_at_300_K_per_cm3": 1.1e+21, "valence_top_at": "near k = (0.37, 0.12, −0.03)", "distance_to_the_next_valence_band_eV": 0.0}, "ground_state": {"method": "r²SCAN+rVV10", "program": "dft", "energy_above_hull_meV_per_atom": 339, "magnetic_order": "none"}, "notes_on_the_results": {"notes": ["The valence band comes within 0.02 eV of its top at the zone-boundary point k = (0.5, 0, −0.5) too.", "Holes, whose edge lies at a point near k = (0.37, 0.12, −0.03): 4.36 mₑ along b, 7.92 along a and over 380 normal to the ab plane, with a harmonic mean of 8.37. Their band comes within 0.02 eV of that edge at the zone-boundary point k = (0.5, 0, −0.5), where the gap counts as direct. Their density-of-states mass, with all bands and valleys, is 12.2 mₑ. At the edge's own wavevector, the next band lies 0.11 eV lower. Among the states within 0.1 eV of the edge, that vertical distance falls to zero.", "HSE06 puts the valence top at zone-boundary point k = (0.5, 0.5, −0.5), so the holes' masses may differ from these.", "The remaining notes are on the crystal's structure and ground state.", "Its volume ends 6% smaller than in the measured structure from which it began. The calculation leaves out thermal and zero-point expansion."], "on_the_method": {"known_error": "We have no test on crystals of molecules or on bands as narrow as its electrons' and holes', whose masses depend strongly on the functional, and whose real carriers often hop as small polarons."}}, "run_times": {"this_property": ["r²SCAN+rVV10 single point with band energies, 7 runs (54 atoms, 24 k-points): from 14 s (bands at 1 k-point) to 1.8 min (bands at 224 k-points) on 16 vCPUs, summing to 5.6 min.", "BoltzTraP2, band interpolation and Boltzmann transport (54 atoms, 8 bands, 520 irreducible k-points): 11 s on 4 vCPUs (Intel Xeon).", "Together these used 91 vCPU-minutes."]}}